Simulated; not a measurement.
{"formula": "WSi2", "space_group": "I4/mmm", "property": "dilute substitutional solute", "of": {"solute": "Ge"}, "method": {"name": "r²SCAN supercell, relaxed in a fixed cell and corrected for its strain", "program": "dft", "known_error": "In pure non-magnetic metals, plain r²SCAN missed 22 measured heats of solution by 0.13 eV on average and up to 0.5, 32 changes of volume by 0.6 Å³ and up to 3.8, with transition metals' the worst, and 18 bindings with a vacancy by 0.07 eV and up to 0.2, and all three heats at saturation were 0.3 to 0.7 eV too high; no compound was checked."}, "notes": ["One atom of Ge took the place of one of Si or W in a supercell of 60 atoms that repeats every 10.2 Å, and the atoms were relaxed in the fixed cell. Each of two unlike sites was calculated.", "No site between the atoms was calculated. Each relaxation kept its starting symmetry, so a lower form with less would have been missed. Zero-point motion and the entropy of vibrations are left out.", "The values leave out spin–orbit coupling."], "caution": "Some of these results are doubtful; see the notes after them.", "structure": {"cell": {"a": 3.212, "c": 7.803}, "sites": [["W", "2a", 0, 0, 0], ["Si", "4e", 0, 0, 0.3349]], "relaxed_in": "r²SCAN", "starting_structure": "a measured one from the Crystallography Open Database"}, "values": {"replaces": "Si", "heat_of_solution_from_its_element_eV": 0.35, "chemical_potential_of_the_replaced_atom_for_that_heat_from_its_element_eV": -0.46, "heat_of_solution_at_saturation_eV": 0.35, "change_of_volume_Å3_per_solute_atom": 2.5, "strongest_binding_with_a_neighbouring_vacancy_that_is_not_rare_at_that_chemical_potential_eV": null}, "ground_state": {"method": "r²SCAN", "program": "dft", "energy_above_hull_meV_per_atom": 0, "magnetic_order": "none"}, "notes_on_the_results": {"notes": ["With a vacancy of Si at 2.58 Å, a check fails. The electrons or holes that it frees crowd the bands of so small a supercell, which can make its energy far too high. So any figure below for the binding energy is only as calculated, and doesn't count as a value.", "Its heat of solution on Si is 0.35 eV, counted from Ge (space group Fd-3m). That is for the growth of the host that favours the solute most, with a chemical potential, counted from the element at 0 K, of −0.46 eV for Si, in equilibrium with solid W₃Si₄ from Alexandria. It would be 5.21 eV on W, in the growth that favours each. So those differences aren't site preferences. In a growth in which the host is poorest in Si, the Ge prefers the site of Si to that of W by 5.78 eV. In a growth in which the host is poorest in W, the Ge prefers the site of Si to that of W by 4.41 eV. None of the compounds of Ge that were calculated would form first in that growth, so the heat at saturation is the same. The higher that is, the less dissolves.", "Relaxing moves the nearest atoms: 5 Si by 0.03 Å outwards on average; 5 W by 0.02 Å outwards on average. By the cell's stress and the host's bulk modulus, each atom of Ge would swell the crystal by 2.5 Å³, or 19% of a mean atom's volume. No moment was put on the solute.", "Its binding energy with a vacancy of Si at 2.58 Å is 0.22 eV, so they attract. There the Ge, which is on Si, moves 0.15 Å towards the empty site. With other neighbours it is 0.29 eV for W at 2.61 Å, 0.18 eV for W at 2.61 Å and 0.17 eV for Si at 2.63 Å. Each is counted from the solute and the vacancy in cells of their own, with every cell corrected for its strain. A lone vacancy takes 1.91 eV on Si and 3.13 eV on W, in the growth for which the heat of solution is given. A kind that takes over 0.3 eV more than the cheapest is rare, and its binding doesn't count.", "The remaining notes are on the crystal's structure and ground state.", "Learned potentials relaxed some other structures of this formula and put them higher, and DFT didn't calculate them, so one may still be lower."]}, "run_times": {"this_property": ["Choice of a supercell: 3 s on 16 vCPUs (AMD EPYC).", "r²SCAN single point (3 atoms, 4,000 k-points): 46 s on 4 vCPUs (Intel Xeon 6975P-C).", "r²SCAN single point, 18 runs: from 13 s (3 atoms, 4,000 k-points) to 4.4 min (59 atoms, 200 k-points) on 16 vCPUs (AMD EPYC), summing to 24 min.", "r²SCAN relaxation in a fixed cell, 16 runs (3×3×3 k-mesh): from 18 s (60 atoms, 4 steps) to 88 s (59 atoms, 6 steps) on 16 vCPUs (AMD EPYC), summing to 10 min.", "Together these used 9.3 vCPU-hours.", "Its runs, timed or not, include those on the perfect crystal, but not any shared ones behind its elements' energies and its competing phases."]}}